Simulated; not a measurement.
{"formula": "MgH4S2Cl2", "space_group": "C2/m", "property": "band gap", "method": {"name": "HSE06, without phonons or spin–orbit coupling, but for the values that name the coupling", "program": "dft", "known_error": "In our tests on crystals other than halides to which it gave 4 to 6 eV, HSE06 missed 14 measured band gaps by 0.4 eV on average, nearly always too narrow, and 28 edges of absorption by as much, either way."}, "values": {"band_gap_eV": 4.85, "gap_type": "direct", "valence_top_at": "Γ", "conduction_bottom_at": "Γ", "least_direct_gap_eV": 4.85, "band_gap_with_spin_orbit_eV": 4.85}, "structure": {"cell": {"a": 7.541, "b": 10.843, "c": 3.611, "beta": 92.51}, "sites": [["Mg", "2a", 0, 0, 0], ["H", "8j", 0.097, 0.3307, 0.204], ["S", "4g", 0, 0.2493, 0], ["Cl", "4i", 0.2227, 0, 0.5053]], "relaxed_in": "r²SCAN+rVV10", "starting_structure": "a calculated one from the Open Quantum Materials Database"}, "ground_state": {"method": "r²SCAN+rVV10", "program": "dft", "energy_above_hull_meV_per_atom": 57, "band_gap_eV": 4.18, "magnetic_order": "none"}, "notes_on_the_results": {"notes": ["Spin–orbit coupling doesn't change the gap in r²SCAN on this structure, and so is taken not to change HSE06's."]}, "run_times": {"this_property": ["HSE06 single point with band energies (9 atoms, 45 k-points, bands at 4 k-points): 8 s on 16 vCPUs (AMD EPYC).", "r²SCAN single point, 2 runs (9 atoms): 6 s (72 k-points) and 9 s (250 k-points) on 4 vCPUs (Intel Xeon).", "r²SCAN single point with band energies, 2 runs (9 atoms, 72 k-points): 6 s (bands at 5 k-points) and 11 s (bands at 132 k-points) on 4 vCPUs (Intel Xeon).", "r²SCAN+SOC single point with band energies (9 atoms, 72 k-points, with a search for the band edges over many further k-points): 9 s on 16 vCPUs (Intel Xeon).", "Together these used 6.7 vCPU-minutes.", "Of these, the runs added for a study of the band edges with spin–orbit coupling (methods run: r²SCAN, r²SCAN+SOC) used 4.5 vCPU-minutes.", "A calculation may also rest on runs that weren't added for it."]}}